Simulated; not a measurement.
{"formula": "Cd2Os(CN)6", "space_group": "P-31m", "property": "lattice thermal conductivity", "of": {"temperature_K": 300}, "method": {"name": "the phonons' Boltzmann equation with three-phonon, four-phonon and isotope scattering, and wave-like tunnelling between branches, on forces from r²SCAN", "program": "The DFT code, and phono3py 4.13, with our own scripts for the force constants, the four-phonon rates and the isotopes' scattering", "known_error": "In our test of r²SCAN near 300 K on 44 crystals that are bonded in three dimensions, it lay typically 13% above single crystals' measured values and 50% above polycrystals', and one in ten was off by a factor of 2. Our first tests had four-phonon rates from the quartic constants alone. With this record's method, on r²SCAN's or r²SCAN+rVV10's forces from the DFT code, 68 crystals' conductivities near 300 K lay a median of 12% above their measured values, and missed them by a factor of 1.3 on average. Most of those have no molecular ion."}, "notes": ["The crystal is taken as perfectly ordered, and any mixing of its elements on one kind of site, as in a solid solution, would usually lower the conductivity, and greatly if their masses differ widely.", "The conductivity is a mean over directions, for the perfect lattice as it is at 0 K, whether or not that survives to this temperature.", "The force constants were fitted to the forces in 84 randomly displaced supercells, with Born charges found by perturbation theory with r²SCAN.", "The strongest bonds set the cubic forces' share, which says little of a loosely held atom.", "The carriers' medians are weighted by the heat that each mode carries, and that of the free path needn't be the product of the other two. These medians follow whichever modes still carry the heat, so more scattering can raise them.", "Branches are counted from the lowest at each wavevector.", "The phonons' mesh has 567 wavevectors, and a listed mode's share of the heat is that of all its equivalent wavevectors together. The modes nearest Γ also stand for the longer waves that the mesh misses, so their shares, and those of the lowest frequencies, depend on the mesh.", "Tunnelling between branches is in the conductivity, and is left out of the shares of the heat and of the medians.", "Wavevectors q are in the reciprocal axes of the conventional cell.", "The values leave out spin–orbit coupling.", "The remaining notes are on the crystal's structure and ground state.", "The gap in r²SCAN is typically 20 to 30% too narrow, by our tests.", "With spin–orbit coupling a gap in r²SCAN is usually too narrow, so it needn't be nearer the real one than the gap without."], "values": {"conductivity_W_per_m_K": 2.8, "conductivity_by_axis_W_per_m_K": {"a": 2.6, "b": 2.6, "c": 3.1}, "isotopically_pure_conductivity_W_per_m_K": 2.8, "conductivity_in_100_nm_grains_W_per_m_K": 2.0, "conductivity_by_axis_within_one_100_nm_grain_W_per_m_K": {"a": 1.8, "b": 1.8, "c": 2.3}, "frequency_below_which_heat_is_carried_in_100_nm_grains_cm-1": {"50%": 49, "90%": 121}, "percent_of_heat_by_the_lowest_three_branches_in_100_nm_grains": 78, "lattice_thermal_diffusivity_mm2_per_s": 1.5, "isochoric_heat_capacity_MJ_per_m3_K": 1.87, "heat_carriers": {"median_free_path_nm": 35, "median_speed_km_per_s": 2.0, "median_lifetime_ps": 16, "percent_of_heat_capacity_that_carries_half_the_heat": 0.91}, "frequency_below_which_heat_is_carried_cm-1": {"50%": 37, "90%": 88}, "percent_of_heat_by_frequency_cm-1": {"0 to 20": 14, "20 to 40": 37, "40 to 60": 27, "60 to 80": 10, "80 to 100": 3, "100 to 120": 1, "120 to 140": 0, "140 to 160": 1, "160 to 180": 1, "over 180": 4}, "percent_of_heat_by_branch": {"1": 41, "2": 27, "3": 17, "4": 3, "5": 1, "6": 2, "7 to 45": 9}, "modes_that_carry_the_most_heat": [{"branch": 1, "at": "q = (1/9, 0, 0)", "equivalent_wavevectors": 6, "frequency_cm-1": 13, "speed_km_per_s": 2.0, "lifetime_ps": 180, "percent_of_heat": 8.6}, {"branch": 1, "at": "q = (1/9, 0, 1/7)", "equivalent_wavevectors": 12, "frequency_cm-1": 19, "speed_km_per_s": 1.9, "lifetime_ps": 68, "percent_of_heat": 5.8}, {"branch": 2, "at": "q = (1/9, 0, 1/7)", "equivalent_wavevectors": 12, "frequency_cm-1": 25, "speed_km_per_s": 2.9, "lifetime_ps": 24, "percent_of_heat": 4.5}, {"branch": 3, "at": "q = (1/9, 0, 0)", "equivalent_wavevectors": 6, "frequency_cm-1": 30, "speed_km_per_s": 4.2, "lifetime_ps": 20, "percent_of_heat": 4.4}, {"branch": 3, "at": "q = (1/9, 0, 1/7)", "equivalent_wavevectors": 12, "frequency_cm-1": 49, "speed_km_per_s": 4.3, "lifetime_ps": 7.9, "percent_of_heat": 3.5}, {"branch": 2, "at": "q = (1/9, 0, 0)", "equivalent_wavevectors": 6, "frequency_cm-1": 21, "speed_km_per_s": 3.0, "lifetime_ps": 27, "percent_of_heat": 3.1}, {"branch": 1, "at": "q = (1/9, 0, 2/7)", "equivalent_wavevectors": 12, "frequency_cm-1": 36, "speed_km_per_s": 2.7, "lifetime_ps": 16, "percent_of_heat": 2.0}, {"branch": 1, "at": "q = (2/9, −1/9, 1/7)", "equivalent_wavevectors": 6, "frequency_cm-1": 30, "speed_km_per_s": 3.0, "lifetime_ps": 24, "percent_of_heat": 1.9}], "heat_capacity_weighted_anharmonic_linewidth_percent_of_frequency": 3.5, "cubic_forces_at_classical_thermal_displacements_percent_of_harmonic": 15, "four_phonon_percent_of_heat_carrying_phonons_scattering": 15, "tunnelling_percent_of_conductivity": 8}, "structure": {"cell": {"a": 6.363, "c": 6.616}, "sites": [["Cd", "2c", "1/3", "2/3", 0], ["Os", "1b", 0, 0, 0.5], ["C", "6k", 0.2501, 0, 0.3153], ["N", "6k", 0.3864, 0, 0.1956]], "relaxed_in": "r²SCAN", "starting_structure": "a calculated one from the Open Quantum Materials Database"}, "ground_state": {"method": "r²SCAN", "program": "dft", "energy_above_hull_meV_per_atom": 114, "magnetic_order": "none"}, "notes_on_the_results": {"notes": ["The isotopes' scattering is by Tamura's formula, with each atom's density of modes from our own sum over 22,222 wavevectors, in place of phono3py's widths.", "The four-phonon rates are our own sum of the golden rule. Beside the quartic constants, their amplitude has the cubic ones in second order, which cancel much of the quartic term where stiff bonds swing.", "Resonances, which the three-phonon rates already count, are subtracted from the four-phonon ones, and a rate that then falls below zero is set to zero.", "The conductivity would be 16% higher without four-phonon scattering, and unchanged in the relaxation-time approximation.", "Our own correction for the longest sound waves, which phono3py's mesh samples poorly, gives 13% of the conductivity.", "The grains' walls are taken to scatter every phonon. The conductivity in grains includes 0.23 W/(m K) of tunnelling, which was calculated again with the walls' scattering added to the modes' widths. The values by axis within one grain include tunnelling.", "Tunnelling isn't calculated again for the mean values without four-phonon scattering and with one isotope of each element, but is held at 0.22 W/(m K).", "By the fitted force constants, the lowest optical mode at Γ is 72 cm⁻¹, moving the atoms mostly along c, with 93% of its kinetic energy on Cd; and the lowest mode of the waves that double the cell, at L, is 45 cm⁻¹, with 48% of its kinetic energy on Cd and 33% on Os. A mode can be low because its atoms are heavy, so these shares needn't show which atom is held most loosely.", "A separate calculation of its harmonic spectrum, by frozen waves, found no imaginary mode at its own wavevectors."]}, "run_times": {"this_property": ["Drawing of randomly displaced supercells: 2 s on 4 vCPUs (AMD EPYC).", "r²SCAN single point, 50 runs: from 7 s (75 atoms, 4 k-points) to 19 s (75 atoms, 2×2×2 k-mesh) on 16 vCPUs (AMD EPYC), summing to 8.1 min.", "r²SCAN single point, 38 runs: from 10 s (45 atoms, 4 k-points) to 24 s (45 atoms, 2×2×2 k-mesh) on 4 vCPUs (AMD EPYC), summing to 11 min.", "r²SCAN DFPT permittivity and Born charges with their ground state (15 atoms, 81 k-points, further k-points of its own for the field's response): 16 s on 16 vCPUs (AMD EPYC).", "phono3py and our own script, phonon Boltzmann transport with three-phonon scattering and randomly sampled four-phonon processes, after a fit of force constants to given forces (15 atoms, 567 three-phonon q-points): 16 min on 16 vCPUs (AMD EPYC).", "Together these used 7.3 vCPU-hours."]}}